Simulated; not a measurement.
{"formula": "Ac2SiBr2", "space_group": "P-3m1", "property": "orbital make-up of the electronic states", "method": {"name": "r²SCAN+rVV10, with Löwdin's projections of the states", "program": "our DFT code", "known_error": "In our tests on 61 crystals, our DFT code and VASP agreed within 0.05 eV on a centre and 1 point on a share nine times in ten, but another choice of orbitals often changes a share by 10 to 60% of itself, and typically moves a centre by 0.1 eV, or by 0.3 for an early metal's d and 0.7 for a metal's p."}, "notes": ["Our DFT code projects the states on free atoms' orbitals, made orthogonal by Löwdin's method, and our own script averages over energy, so counts and shares are approximate.", "A shell's centre is the mean energy of the middle 80% of its filled states, over all its element's atoms, and its marks are the means around their 10% and 90% points. Its count includes its share of the bonds, so a formally empty shell has one too.", "Energies are from the valence-band top, and states are counted down to −12 eV, or −17 for Ac 6d, Si 3p and Br 4p. A shell may have gaps between its marks, so its centre is a mean and needn't be a level. Weight in a distant band can pull a mark far out, and the centre too.", "The shares of the highest filled and the lowest empty state are means over any states that are degenerate with them. Those within 0.3 eV can differ, since a flatter band nearby can outweigh that state.", "The rest of the states lies in shells that aren't named, such as most elements' outer s, or in no orbital, as between the atoms. Most metals' empty p shells aren't projected on, so their neighbours' counts and shares take in part of that weight.", "The d shell of Ac is wide enough to take in part of the neighbours' states, so its weight in the filled states can be too high.", "The f shell of Ac is empty in the free atom, so its count is mixed in from other states, and its weight in the filled states depends much on the projection.", "r²SCAN puts the empty f levels of Ac too low, so their share of the lowest empty states can be too high.", "These states are calculated without spin–orbit coupling, which would split Br 4p."], "caution": "The crystal's structure or ground state is in some doubt; see the notes after the results.", "values": {"filled_shells": {"Ac 6d": {"electrons_per_atom": 1.8, "centre_eV": null, "lower_mark_eV": null, "upper_mark_eV": -0.2}, "Ac 5f": {"electrons_per_atom": 0.3, "centre_eV": -2.26, "lower_mark_eV": -5.3, "upper_mark_eV": -0.1}, "Si 3p": {"electrons_per_atom": 3.2, "centre_eV": -0.53, "lower_mark_eV": -3.6, "upper_mark_eV": -0.1}, "Br 4p": {"electrons_per_atom": 5.3, "centre_eV": -4.02, "lower_mark_eV": -4.6, "upper_mark_eV": -3.4}}, "shares_within_0.3_eV_of_the_valence_band_top_percent": {"Si 3p": 52, "Ac 6d": 36, "Ac 5f": 6, "Br 4p": 2, "the rest": 4}, "shares_within_0.3_eV_of_the_conduction_band_bottom_percent": {"Ac 6d": 87, "Br 4p": 4, "Ac 5f": 3, "Si 3p": 2, "the rest": 3}, "shares_of_the_highest_filled_state_percent": {"Si 3p": 54, "Ac 6d": 31, "Ac 5f": 9, "Br 4p": 4, "the rest": 3}, "shares_of_the_lowest_empty_state_percent": {"Ac 6d": 93, "Br 4p": 3, "Ac 5f": 1, "the rest": 3}}, "structure": {"cell": {"a": 4.62, "c": 9.758}, "sites": [["Ac", "2d", "1/3", "2/3", 0.1782], ["Si", "1a", 0, 0, 0], ["Br", "2d", "1/3", "2/3", 0.6403]], "relaxed_in": "r²SCAN+rVV10", "starting_structure": "a calculated one from the Alexandria database"}, "ground_state": {"method": "r²SCAN+rVV10", "program": "our DFT code", "energy_above_hull_meV_per_atom": 0, "magnetic_order": "none"}, "notes_on_the_results": {"notes": ["Part of Ac 6d lies far down, among the s bands, which pull its lower mark down to −9.9 eV, and can pull its centre too, which comes out at −2.45 eV, so neither is given as a value.", "The remaining notes are on the crystal's structure and ground state.", "The crystal's relaxation began in space group C2/m with 5 atoms in the primitive cell, and ended within 0.03 Å of the higher symmetry of space group P-3m1.", "At its size, the gap in r²SCAN+rVV10 is typically 20 to 40% too narrow, by our tests, and can be under half the real one."]}, "run_times": {"this_property": ["Our DFT code, r²SCAN+rVV10 single point with density of states (5 atoms, 147 k-points, 1,176-point k-mesh for the density of states): 35 s on 16 vCPUs (Intel Xeon)."]}}